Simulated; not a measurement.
{"formula": "RbBiCu2F8", "space_group": "I422", "property": "relaxed structure and formation energy", "method": {"name": "r²SCAN", "program": "dft", "known_error": "On oxides and halides in our tests, it missed measured formation enthalpies by 0.07 eV per atom and volumes by 1% on average. Its competing phases and elements may have used any of our builds. Put on one zero, their energies agreed within 0.13 meV per atom in nine of ten, but about one magnetic run in fifty ended in another state."}, "notes": ["A learned potential took the relaxation's first steps, and DFT finished it. No distortion of lower symmetry was looked for, except any that an order of spins or orbitals brings, so the crystal may be unstable against one.", "The values with spin–orbit coupling rest on a further run, with no atom moved and the spins started along c. All the others leave it out. In our tests on four compounds of Pb, formation energies lay 0.12 eV per atom below measured enthalpies on average without the coupling, and 0.03 below with it.", "The hull is built from a list of measured and predicted phases of these elements, in the same method. Most of those were relaxed by a learned potential and then loosely by DFT, which in a few left the potential's cell as it was.", "In our tests the cohesive energies of 22 transition metals missed by 0.4 eV per atom on average, and a compound carries its elements' errors in proportion.", "Without spin–orbit coupling, which lowers free atoms of Tl, Pb, Bi and Po, the cohesive energy is too high.", "The formation energy is relative to bcc Rb, rhombohedral Bi, fcc Cu and F₂ molecules.", "Our list of phases has no other structure of this formula, so none was compared.", "Its gap is called direct or indirect in the zone of the magnetic cell, which is twice as large as the crystal's primitive cell and folds its bands.", "With spin–orbit coupling a gap in r²SCAN is usually too narrow, so it needn't be nearer the real one than the gap without.", "r²SCAN can choose the wrong magnetic order, or give one to a crystal that really has none."], "caution": "Some of these results are doubtful; see the notes after them.", "values": {"formation_energy_eV_per_atom": -2.291, "energy_above_hull_meV_per_atom": 30, "cohesive_energy_eV_per_atom": 3.78, "band_gap_eV": 2.18, "gap_is_direct": false, "least_direct_gap_eV": 2.36, "density_g_per_cm3": 5.31, "volume_Å3_per_atom": 14.94, "magnetic_order": "antiferromagnetic", "kind_of_order_is_decided_in_this_method": true, "net_moment_μB_per_formula_unit": 0.0, "formation_energy_with_spin_orbit_eV_per_atom": -2.239, "band_gap_with_spin_orbit_eV": 2.07, "dimensions_of_bonding": 3, "is_polar": false, "nearest_neighbours_Å": {"Cu–F": 1.89, "Bi–F": 2.37, "Rb–F": 2.76}, "neighbours": {"Rb": "8 F at 2.76 Å", "Bi": "8 F at 2.37 Å [BiF₈ square antiprism]", "Cu": "4 F at 1.89 Å [CuF₄, with angles of 88, 94 and 165°]", "F": "1 Cu at 1.89 Å, 1 Bi at 2.37 Å (Cu–F–Bi 134°) and 1 Rb at 2.76 Å"}, "shortest_distances_of_other_pairs_Å": {"Rb–Cu": 3.92, "Bi–Cu": 3.92}, "lowest_mixture_of_other_formulas": [{"formula": "RbBi3F10", "space_group": "Fm-3m", "share_of_atoms": 0.389, "formation_energy_eV_per_atom": -2.698, "structure_is_from": "the Materials Project"}, {"formula": "CuF2", "space_group": "P2_1/c", "share_of_atoms": 0.333, "formation_energy_eV_per_atom": -1.833, "structure_is_from": "the Materials Project"}, {"formula": "RbCuF3", "space_group": "I4/mcm", "share_of_atoms": 0.278, "formation_energy_eV_per_atom": -2.38, "structure_is_from": "the Materials Project"}], "energy_above_that_mixture_meV_per_atom": 30}, "structure": {"cell": {"a": 5.869, "c": 10.414}, "sites": [["Rb", "2a", 0, 0, 0], ["Bi", "2b", 0, 0, 0.5], ["Cu", "4d", 0, 0.5, 0.25], ["F", "16k", 0.1339, 0.3077, 0.6259]], "relaxed_in": "r²SCAN", "before_relaxation": {"source": "a calculated one, made by putting other elements into a structure from the Materials Project or the Crystallography Open Database and relaxing it with the learned potential PET-OMat", "space_group": "I422", "cell": {"a": 5.955, "c": 10.523}, "sites": [["Rb", "2a", 0, 0, 0], ["Bi", "2b", 0, 0, 0.5], ["Cu", "4d", 0, 0.5, 0.25], ["F", "16k", 0.1331, 0.3066, 0.6251]]}}, "notes_on_the_results": {"notes": ["Through its 8 F, Bi shares corners with 8 Cu. Through its 4 F, Cu shares corners with 4 Bi. That count leaves out Rb.", "Without a U, the gap in r²SCAN of a compound with moments on an open d shell can be several times too narrow."]}, "run_times": {"relaxation_and_ground_state": ["r²SCAN single point, 11 runs: from 4 s (12 atoms, 32 k-points, light settings) to 54 s (12 atoms, 256 k-points, spin-polarised) on 4 vCPUs, summing to 2.2 min.", "r²SCAN single point, 2 runs (24 atoms, spin-polarised): 12 s (32 k-points, light settings) and 18 s (128 k-points) on 16 vCPUs (Intel Xeon).", "r²SCAN relaxation (12 atoms, 75 k-points, spin-polarised, 5 steps): 13 s on 4 vCPUs (AMD EPYC).", "r²SCAN single point with band energies, 4 runs (24 atoms, spin-polarised): from 10 s (16 k-points, bands at 12 k-points) to 29 s (128 k-points, bands at 42 k-points) on 16 vCPUs, summing to 81 s.", "r²SCAN+SOC single point with band energies, 2 runs (24 atoms, 16 k-points): 17 s (with a search for the band edges over many further k-points) and 47 s (bands at 12 k-points) on 16 vCPUs.", "Together these used 56 vCPU-minutes."]}}